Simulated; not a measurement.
{"formula": "Ni2MnSi", "space_group": "I-4m2", "property": "altermagnetism and spin splitting", "method": {"name": "r²SCAN", "program": "dft", "known_error": "Its classing of a given order agreed with a second analysis for all 137 antiferromagnets in our tests, so it is as sure as the calculated order and structure."}, "notes": ["In the calculated order, spins are opposed in half of the Mn–Mn pairs at 3.54 Å and in half at 4.40 Å. The real crystal's pattern can be another.", "The remaining notes are on the crystal's structure and ground state.", "r²SCAN can give a metal moments that are too large, or that the real one lacks, and can choose the wrong order."], "caution": "The crystal's structure or ground state is in some doubt; see the notes after the results.", "values": {"is_altermagnet": false, "largest_spin_moment_within_a_sphere_μB": 3.38}, "structure": {"cell": {"a": 3.536, "c": 7.243}, "sites": [["Ni", "2a", 0, 0, 0], ["Ni", "2c", 0, 0.5, 0.25], ["Mn", "2b", 0, 0, 0.5], ["Si", "2d", 0, 0.5, 0.75]], "relaxed_in": "r²SCAN", "starting_structure": "a calculated one from the Alexandria database"}, "ground_state": {"method": "r²SCAN", "program": "dft", "energy_above_hull_meV_per_atom": 132, "magnetic_order": "antiferromagnetic"}, "notes_on_the_results": {"notes": ["It isn't an altermagnet, since a translation takes one spin's atoms to the other's, which makes the two spins' bands the same at every k-point. None of the orders that were searched is one.", "The remaining notes are on the crystal's structure and ground state.", "Another structure of this formula, one from the Materials Project in space group Fm-3m, lies 58 meV per atom below the crystal.", "In its magnetic order, a distortion strains the crystal by up to 1.8% and shifts atoms by up to 0.05 Å, which is averaged out in the structure that is given."]}}